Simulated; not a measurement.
{"formula": "La6PdCl11", "space_group": "C2/m", "property": "refractive index and optical absorption", "method": {"name": "r²SCAN+rVV10 by independent particles, moved to HSE06's gap, without excitons, local fields, phonons or spin–orbit coupling", "program": "dft", "known_error": "We have no test on magnets, and in our tests on 54 other crystals with direct gaps over 1.2 eV, it missed the refractive index measured below the gap by 3% on average."}, "notes": ["In a magnet one shift for all transitions is crude, and those within an ion's own shell, which colour many such crystals, are missing. r²SCAN+rVV10 misplaces the f levels of La, so the transitions from or to them are unreliable.", "The onsets share the error of HSE06's gap. We have no test on such magnets, and in our tests on 44 magnetic insulators of 3d metals HSE06 missed the measured gap by 0.7 eV on average.", "Coordinates of k are in the reciprocal axes of the conventional cell.", "The remaining notes are on the crystal's structure and ground state.", "r²SCAN+rVV10 can choose the wrong magnetic order, or give one to a crystal that really has none."], "caution": "Some of these results are doubtful; see the notes after them.", "structure": {"cell": {"a": 10.411, "b": 12.876, "c": 7.5, "beta": 94.7}, "sites": [["La", "4i", 0.2015, 0, 0.245], ["La", "8j", 0.1384, 0.1564, 0.7672], ["Pd", "2a", 0, 0, 0], ["Cl", "2c", 0, 0, 0.5], ["Cl", "4i", 0.3119, 0, 0.6335], ["Cl", "8j", 0.1248, 0.2181, 0.3625], ["Cl", "8j", 0.1509, 0.356, 0.9455]], "relaxed_in": "r²SCAN+rVV10", "starting_structure": "a guess, made by putting other elements into another crystal's structure, and relaxing or resizing it with learned potentials"}, "values": {"refractive_index_at_long_wavelengths": 3.07, "electronic_permittivity": 9.45, "refractive_index_at_589_nm": 1.67, "refractive_index_at_589_nm_by_polarisation": {"at 15° from c": 1.41, "along b": 1.59, "at 20° from a": 1.97}, "birefringence_at_long_wavelengths": 0.881, "birefringence_at_589_nm": 0.553, "abbe_number": null, "onset_of_direct_absorption_at_1_per_μm_eV": 0.53, "onset_above_band_gap_eV": 0.16, "onset_of_direct_absorption_at_10_per_μm_eV": 1.07, "direct_absorption_at_589_nm_per_μm": 11, "efficiency_of_an_ideal_solar_cell_0.5_μm_thick_by_direct_absorption_percent": 8.1}, "ground_state": {"method": "r²SCAN+rVV10", "program": "dft", "energy_above_hull_meV_per_atom": 5, "magnetic_order": "ferromagnetic", "kind_of_order_is_decided_in_this_method": false}, "notes_on_the_results": {"notes": ["Every transition is moved up by 0.19 eV, which makes the least direct gap 0.53 eV, as in HSE06. The band gap in HSE06 is 0.37 eV, and without a phonon or the flip of a spin nothing is absorbed between the two.", "The transition across r²SCAN+rVV10's least direct gap, at a point near k = (0.24, 0, 0.48), is weak: its Kane energy 2|p|²/m is 0.15 eV, as a mean over polarisations. No transition at that point up to 3.0 eV higher has a mean Kane energy of 1 eV.", "Some polarisation reaches 1 per μm at 0.53 eV, and at 0.68 eV all of them do, a spread of 0.15 eV. The first polarisation lies at 10° from c and the last along b, 90° apart.", "Up to 8 eV, the mean ε₂, smoothed by 0.1 eV, has peaks of 5.2 at 0.7 eV, 7.6 at 1.5 eV and 2.8 at 3.4 eV.", "Light of 589 nm lies above the direct gap, so the index there is the real part of a complex one, which we haven't tested and which can change fast with the wavelength. The mean index rises by 0.4638 from 656 to 486 nm, for an Abbe number of 1.4, which doesn't count, since the crystal absorbs at or near those wavelengths.", "Sunlight (AM1.5G) offers 67.3 mA/cm² above the band gap of 0.37 eV, of which a film 500 nm thick on a mirror, with no reflection at its front, absorbs 65.5 by direct transitions. With only the radiative loss of a perfect absorber with that gap, a film's efficiency would be 8.1%.", "Where absorption is strong near so narrow a direct gap, a small error in that gap changes the index greatly, even at long wavelengths. So the index, the permittivity and any birefringence may be far off.", "The remaining notes are on the crystal's structure and ground state.", "The magnetic order is undecided, since a rougher run with opposed spins, which are slight within the atomic spheres, ended near or below parallel spins and wasn't followed up.", "In r²SCAN+rVV10, a gap as narrow as this crystal's is often half the real one, or less."]}, "run_times": {"this_property": ["HSE06 single point with band energies, 3 runs (18 atoms, 16 k-points, spin-polarised): from 98 s (bands at 15 k-points) to 2.1 min (bands at 3 k-points) on 16 vCPUs, summing to 5.6 min.", "PBEsol+U single point (18 atoms, 8 k-points, spin-polarised): 9 s on 4 vCPUs (AMD EPYC).", "HSE06 single point (18 atoms, 16 k-points, spin-polarised): 72 s on 16 vCPUs (AMD EPYC).", "r²SCAN+rVV10 single point with independent-particle optics (18 atoms, 80 k-points, 247 bands, k·p interpolation between the k-points, spin-polarised): 2.7 min on 16 vCPUs (Intel Xeon).", "r²SCAN+rVV10 single point with independent-particle optics (18 atoms, 80 k-points, 1 k-point for the optics, 101 empty bands, spin-polarised): 82 s on 16 vCPUs (Intel Xeon).", "Together these used 2.9 vCPU-hours."]}}